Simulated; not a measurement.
{"formula": "RbBa2CrBr8", "space_group": "P2/m", "property": "orbital make-up of the electronic states", "method": {"name": "r²SCAN+U+rVV10 (U = 1 eV on Cr), with Löwdin's projections of the states", "program": "our DFT code", "known_error": "In our tests on eleven compounds of Cr to Ni, VASP's U, which acts on other orbitals than our DFT code's, gave the d states 1 to 9 points more of the valence edge, in one made the lowest empty state another band's, and moved the d states' centre up by up to 0.4 eV and the anion's p down by up to 0.6 in the five where those were compared, while another choice of orbitals often changes a share by 10 to 60% of itself."}, "notes": ["Our DFT code projects the states on free atoms' orbitals, made orthogonal by Löwdin's method, and our own script averages over energy, so counts and shares are approximate.", "A shell's centre is the mean energy of the middle 80% of its filled states, over all its element's atoms, and its marks are the means around their 10% and 90% points. Its count includes its share of the bonds, so a formally empty shell has one too.", "Energies are from the valence-band top, and states are counted down to −17 eV. A shell may have gaps between its marks, so its centre is a mean and needn't be a level. Weight in a distant band can pull a mark far out, and the centre too.", "The U lowers the filled states of the shell that it acts on and raises the empty ones, so these figures depend on its size.", "The shares of the highest filled and the lowest empty state are means over any states that are degenerate with them. Those within 0.3 eV can differ, since a flatter band nearby can outweigh that state.", "The rest of the states lies in shells that aren't named, such as most elements' outer s, or in no orbital, as between the atoms. Most metals' empty p shells aren't projected on, so their neighbours' counts and shares take in part of that weight.", "The empty d shell of Ba is projected on for the shares, and not for the counts.", "The d shell of Ba is wide enough to take in part of the neighbours' states, so its weight in the filled states can be too high.", "These states are calculated without spin–orbit coupling, which would split Ba 5p, Br 4p and Rb 4p.", "The remaining notes are on the crystal's structure and ground state.", "In our tests on five chlorides and bromides, the gap in r²SCAN with a U was up to 1.5 eV too narrow.", "r²SCAN+U+rVV10 can choose the wrong magnetic order, or give one to a crystal that really has none."], "structure": {"cell": {"a": 7.246, "b": 6.939, "c": 9.085, "beta": 113.18}, "sites": [["Rb", "1a", 0, 0, 0], ["Ba", "2n", 0.4461, 0.5, 0.7232], ["Cr", "1g", 0.5, 0, 0.5], ["Br", "2m", 0.4505, 0, 0.7637], ["Br", "2n", 0.2036, 0.5, 0.9382], ["Br", "4o", 0.2299, 0.2487, 0.3866]], "relaxed_in": "r²SCAN+U+rVV10 (U = 1 eV on Cr)", "starting_structure": "a calculated one from the Alexandria database"}, "values": {"filled_shells": {"Rb 4p": {"electrons_per_atom": 6.0, "centre_eV": -9.58, "lower_mark_eV": -9.6, "upper_mark_eV": -9.5}, "Ba 5p": {"electrons_per_atom": 6.0, "centre_eV": -11.45, "lower_mark_eV": -12.0, "upper_mark_eV": -11.2}, "Cr 3d": {"electrons_per_atom": 4.6, "centre_eV": -2.26, "lower_mark_eV": -3.9, "upper_mark_eV": -0.8}, "Br 4p": {"electrons_per_atom": 5.6, "centre_eV": -1.54, "lower_mark_eV": -3.1, "upper_mark_eV": -0.5}}, "shares_within_0.3_eV_of_the_valence_band_top_percent": {"Br 4p": 93, "Ba 5d": 4, "the rest": 2}, "shares_within_0.3_eV_of_the_conduction_band_bottom_percent": {"Cr 3d": 56, "Br 4p": 39, "Ba 5d": 1, "the rest": 5}, "shares_of_the_highest_filled_state_percent": {"Br 4p": 94, "Ba 5d": 3, "the rest": 2}, "shares_of_the_lowest_empty_state_percent": {"Cr 3d": 57, "Br 4p": 37, "Ba 5d": 1, "the rest": 5}}, "ground_state": {"method": "r²SCAN+U+rVV10", "program": "our DFT code", "energy_above_hull_meV_per_atom": 62, "magnetic_order": "antiferromagnetic"}, "notes_on_the_results": {"notes": ["The highest energy at which Rb 4p holds most of the states is −9.51 eV, and the next band begins 5.40 eV above that. The highest energy at which Ba 5p holds most of the states is −11.16 eV, and the next band begins 1.55 eV above that.", "The remaining notes are on the crystal's structure and ground state.", "The crystal's relaxation began in space group P-1 with 12 atoms in the primitive cell, and ended within 0.03 Å of the higher symmetry of space group P2/m."]}, "run_times": {"this_property": ["Our DFT code, r²SCAN+U+rVV10 single point with density of states, 2 runs (24 atoms, 3×3×3 k-mesh, 252-point k-mesh for the density of states, spin-polarised): 3.3 to 3.8 min each on 16 vCPUs (Intel Xeon).", "Of these, the runs added for the analysis of the shells (methods run: r²SCAN+U+rVV10) used 61 vCPU-minutes.", "Of these, the runs added for the analysis of the band edges (methods run: r²SCAN+U+rVV10) used 53 vCPU-minutes.", "A calculation may also rest on runs that weren't added for it."]}}